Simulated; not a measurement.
{"formula": "BaCuO2Br", "space_group": "Cmcm", "property": "relaxed structure and formation energy", "method": {"name": "r²SCAN", "program": "dft", "known_error": "On oxides and halides in our tests, it missed measured formation enthalpies by 0.07 eV per atom and volumes by 1% on average. Its competing phases and elements may have used any of our builds. Put on one zero, their energies agreed within 0.13 meV per atom in nine of ten, but about one magnetic run in fifty ended in another state."}, "notes": ["A learned potential took the relaxation's first steps, and DFT finished it. No distortion of lower symmetry was looked for, except any that an order of spins or orbitals brings, so the crystal may be unstable against one.", "The hull is built from a list of measured and predicted phases of these elements, in the same method. Most of those were relaxed by a learned potential and then loosely by DFT, which in a few left the potential's cell as it was.", "In our tests the cohesive energies of 22 transition metals missed by 0.4 eV per atom on average, and a compound carries its elements' errors in proportion.", "The formation energy is relative to bcc Ba, fcc Cu, O₂ molecules and solid Br₂.", "Our list of phases has no other structure of this formula, so none was compared.", "In our tests on oxides and fluorides of Cu or Ag that is beyond divalent, the gap in r²SCAN was typically 45 to 65% narrower than HSE06's, which may itself be too wide."], "values": {"formation_energy_eV_per_atom": -1.809, "energy_above_hull_meV_per_atom": 0, "cohesive_energy_eV_per_atom": 4.4, "band_gap_eV": 1.17, "gap_is_direct": false, "least_direct_gap_eV": 1.59, "density_g_per_cm3": 4.74, "volume_Å3_per_atom": 21.91, "magnetic_order": "none", "dimensions_of_bonding": 3, "is_polar": false, "nearest_neighbours_Å": {"Cu–O": 1.82, "Ba–O": 2.74, "Ba–Br": 3.31}, "neighbours": {"Ba": "4 O at 2.74 Å and 4 Br (2 at 3.31 and 2 at 3.35 Å) [BaO₄Br₄ square antiprism]", "Cu": "4 O at 1.82 Å [CuO₄ square, angles 85 to 95°]", "O": "2 Cu at 1.82 Å (95° apart) and 2 Ba at 2.74 Å", "Br": "4 Ba (2 at 3.31 and 2 at 3.35 Å)"}, "shortest_distances_of_other_pairs_Å": {"Cu–Cu": 2.69, "Ba–Cu": 3.4}, "lowest_mixture_of_other_formulas": [{"formula": "BaCu2O4", "space_group": "Cmmm", "share_of_atoms": 0.7, "formation_energy_eV_per_atom": -1.446, "structure_is_from": "our own calculations"}, {"formula": "BaBr2", "space_group": "Pnma", "share_of_atoms": 0.3, "formation_energy_eV_per_atom": -2.547, "structure_is_from": "the Materials Project"}], "energy_above_that_mixture_meV_per_atom": -33}, "structure": {"cell": {"a": 5.785, "b": 14.116, "c": 5.366}, "sites": [["Ba", "4c", 0, 0.1216, 0.25], ["Cu", "4c", 0, 0.4953, 0.25], ["O", "8e", 0.2874, 0, 0], ["Br", "4c", 0, 0.7415, 0.25]], "relaxed_in": "r²SCAN", "before_relaxation": {"source": "a guess, made by putting other elements into another crystal's structure, and relaxing or resizing it with learned potentials", "space_group": "Cmcm", "cell": {"a": 5.783, "b": 14.19, "c": 5.355}, "sites": [["Ba", "4c", 0, 0.1225, 0.25], ["Cu", "4c", 0, 0.4956, 0.25], ["O", "8e", 0.2868, 0, 0], ["Br", "4c", 0, 0.7404, 0.25]]}}, "notes_on_the_results": {"notes": ["Through its 4 O and 4 Br, Ba shares edges with 6 Ba and 2 Cu, and corners with 4 Ba and 4 Cu. Through its 4 O, Cu shares edges with 2 Ba and 2 Cu, and corners with 4 Ba.", "The relaxed crystal is itself among the listed phases, one built by analogy with a form of BaMnO₂Br.", "No lower state came from starting with parallel or opposed spins.", "The band gap is indirect, from Γ to a point near k = (0.47, 0.17, 0.44). The least direct gap lies at a point near k = (0.49, 0.38, 0.29). Here k is in the reciprocal axes of the conventional cell."]}, "run_times": {"relaxation_and_ground_state": ["The learned potential PET-MAD, first guess at the structure, which DFT may not use (10 atoms): 10 s on 4 vCPUs (AMD EPYC).", "r²SCAN single point, 4 runs (10 atoms): from 6 s (36 k-points, light settings) to 25 s (48 k-points, spin-polarised) on 4 vCPUs (Intel Xeon), summing to 54 s.", "r²SCAN relaxation (10 atoms, 48 k-points, 5 steps): 11 s on 4 vCPUs (Intel Xeon).", "r²SCAN single point with band energies, 3 runs (10 atoms, 48 k-points): from 7 s (bands at 15 k-points) to 23 s (bands at 64 k-points) on 4 vCPUs (Intel Xeon), summing to 38 s.", "Together these used 7.5 vCPU-minutes."]}}